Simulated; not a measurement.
{"formula": "Sr3CaFe4O12", "space_group": "Amm2", "property": "magnetic ground state among collinear orders", "method": {"name": "r²SCAN+U (U = 2.5 eV on Fe)", "program": "dft", "known_error": "On oxides and halides with a U in our tests, it told rightly whether a magnet has a net moment or is an antiferromagnet in 158 of 184, missed measured ordered moments by 0.3 μB on average, and gave an order to 10 of 11 that really have none. Its competing phases and elements may have used any of our builds. Put on one zero, their energies agreed within 0.13 meV per atom in nine of ten, but about one magnetic run in fifty ended in another state."}, "notes": ["The moments are spins alone, and a site's is that within a sphere whose radius is about 0.4 of its atom's shortest bond.", "A label such as O1 counts that element's sites, in the structure's order.", "The polarisation is averaged over about 0.1 eV."], "caution": "Some of these results are doubtful; see the notes after them.", "values": {"magnetic_order": "ferromagnetic", "kind_of_order_is_decided_in_this_method": true, "net_moment_μB_per_formula_unit": 16.0, "magnetisation_T": 0.83, "site_moments_μB": {"Fe": 3.48, "O1": 0.05, "O2": 0.06, "O3": 0.07, "O4": 0.06, "O5": 0.06}, "spin_polarisation_at_fermi_level_percent": 100, "whole_band_gap_of_the_insulating_spin_eV": 1.16, "list_of_orders": [{"order": "parallel spins", "energy_meV_per_magnetic_atom": 0}, {"order": "spins opposed in none of the Fe–Fe pairs at 3.79 Å, none at 3.83 Å and 1/3 at 3.85 Å", "energy_meV_per_magnetic_atom": 27}, {"order": "spins opposed in all of the Fe–Fe pairs at 3.79 Å, none at 3.83 Å and none at 3.85 Å", "energy_meV_per_magnetic_atom": 29}, {"order": "spins opposed in none of the Fe–Fe pairs at 3.79 Å, half at 3.83 Å and 1/3 at 3.85 Å", "energy_meV_per_magnetic_atom": 70}, {"order": "spins opposed in all of the Fe–Fe pairs at 3.79 Å, all at 3.83 Å and all at 3.85 Å", "energy_meV_per_magnetic_atom": 396}]}, "structure": {"cell": {"a": 7.655, "b": 7.648, "c": 7.69}, "sites": [["Sr", "2a", 0, 0, 0.0018], ["Sr", "2a", 0, 0, 0.5], ["Sr", "2b", 0.5, 0, 0.5038], ["Ca", "2b", 0.5, 0, 0.0079], ["Fe", "8f", 0.2518, 0.25, 0.7528], ["O", "4c", 0.2315, 0, 0.2484], ["O", "4c", 0.2771, 0, 0.7633], ["O", "4d", 0, 0.2301, 0.7519], ["O", "4e", 0.5, 0.2238, 0.2462], ["O", "8f", 0.2529, 0.2464, 0.5026]], "relaxed_in": "r²SCAN+U (U = 2.5 eV on Fe)", "starting_structure": "a calculated one from the Alexandria database"}, "ground_state": {"method": "r²SCAN+U", "program": "dft", "energy_above_hull_meV_per_atom": 12}, "notes_on_the_results": {"notes": ["By their coarse meshes of k-points, the list's energies can be several meV off.", "The pairs that O bridges at over 140° are Fe–O–Fe at 3.80 to 3.86 Å (167 to 178°).", "This is the lowest state found from 18 collinear starts. The list's distances and energies, per Fe, are from rougher runs with fewer k-points, on the structure relaxed from parallel spins. With the two compared states relaxed and with the full k-points, the best other state lies 19.7 meV per Fe higher. The best other state turns over less often than the simplest orders do, as with two layers up and two down, or unevenly, as with one spin in four. Against parallel spins, the lowest of the simplest lies at +88 meV per Fe with the full k-points. The list leaves out further states, from +89 up.", "The electrons with a U may settle in several states, and this is the lowest that a search found in this cell.", "It is a half-metal, with its gap in the minority spin.", "The crystal comes out as a metal with its U, which suits insulators: a U favours moments, and an order of charges or orbitals that would open a gap can be missed."]}}